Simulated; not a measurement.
{"formula": "CdSiAs2", "space_group": "I-42d", "property": "Seebeck coefficient against doping and temperature", "of": {"carriers": "holes"}, "method": {"name": "Boltzmann equation at a constant relaxation time, on r²SCAN's bands with spin–orbit coupling", "program": "The DFT code and BoltzTraP2 26.3.1", "known_error": "In our only tests with gaps over 1 eV in r²SCAN, on three oxides and TiCoSb, whose gaps reach 2.2 eV, it fell short of all 14 measured coefficients, typically by a third."}, "notes": ["BoltzTraP2 interpolated the bands from 196 k-points that symmetry leaves distinct, and misses further points near the edges by about 2 meV.", "Each mass is that of one parabolic band with as many holes and the same conductivity or Seebeck coefficient.", "The values without an axis are for grains of all orientations side by side.", "While one sign of carrier conducts, the coefficient depends on how the relaxation time changes with energy, and not on its length. The second set of values has scattering in proportion to the density of states, which in doped crystals missed measurements by more, nearly always falling short, and sometimes had the wrong sign.", "Doping only moves the Fermi level in the static crystal's bands, which is crude at 10²¹ per cm³. Phonon drag and polarons are left out, and whether the crystal can be so doped or so heated isn't calculated."], "caution": "Some of these results are doubtful; see the notes after them.", "structure": {"cell": {"a": 5.918, "c": 10.934}, "sites": [["Cd", "4a", 0, 0, 0], ["Si", "4b", 0, 0, 0.5], ["As", "8d", 0.2905, 0.25, 0.125]], "relaxed_in": "r²SCAN", "starting_structure": "a calculated one from the Materials Project"}, "values": {"net_doping_per_cm3": [1e+18, 1e+19, 1e+20, 1e+21], "seebeck_coefficient_microvolt_per_K": {"300 K": [352, 188, 106, 55], "600 K": [537, 349, 202, 98], "900 K": [646, 453, 274, 131]}, "seebeck_coefficient_with_scattering_by_density_of_states_microvolt_per_K": {"300 K": [252, 83, 14, -6], "600 K": [384, 195, 57, 4], "900 K": [434, 287, 116, 20]}, "seebeck_coefficient_by_axis_microvolt_per_K": {"a": {"300 K": [385, 216, 113, 56], "600 K": [561, 369, 209, 99], "900 K": [657, 464, 280, 132]}, "c": {"300 K": [323, 158, 94, 54], "600 K": [504, 319, 189, 96], "900 K": [627, 435, 263, 128]}}, "conductivity_over_relaxation_time_1e18_per_ohm_m_s": {"300 K": [0.094, 0.83, 6.0, 42], "600 K": [0.065, 0.63, 5.4, 38], "900 K": [0.048, 0.48, 4.4, 33]}, "conductivity_over_relaxation_time_by_axis_1e18_per_ohm_m_s": {"a": {"300 K": [0.064, 0.63, 5.9, 42], "600 K": [0.056, 0.56, 5.2, 38], "900 K": [0.045, 0.45, 4.3, 33]}, "c": {"300 K": [0.15, 1.2, 6.4, 44], "600 K": [0.081, 0.76, 5.8, 39], "900 K": [0.054, 0.53, 4.7, 33]}}, "undoped_seebeck_coefficient_microvolt_per_K": {"600 K": -575, "900 K": -403}, "undoped_seebeck_coefficient_with_scattering_by_density_of_states_microvolt_per_K": {"600 K": -878, "900 K": -583}, "undoped_seebeck_coefficient_by_axis_microvolt_per_K": {"a": {"600 K": -604, "900 K": -412}, "c": {"600 K": -527, "900 K": -388}}, "undoped_conductivity_over_relaxation_time_1e18_per_ohm_m_s": {"600 K": 8.6e-05, "900 K": 0.0057}, "undoped_conductivity_over_relaxation_time_by_axis_1e18_per_ohm_m_s": {"a": {"600 K": 8e-05, "900 K": 0.0055}, "c": {"600 K": 9.7e-05, "900 K": 0.0061}}, "undoped_carriers_of_each_sign_per_cm3": {"600 K": 240000000000000.0, "900 K": 2.1e+16}, "fermi_level_below_the_valence_band_top_eV": {"300 K": [-0.04, 0.04, 0.15, 0.33], "600 K": [-0.16, -0.04, 0.1, 0.31], "900 K": [-0.33, -0.15, 0.04, 0.27]}, "conductivity_mass_in_electron_masses": {"300 K": [0.3, 0.34, 0.47, 0.67], "600 K": [0.44, 0.45, 0.52, 0.74], "900 K": [0.59, 0.59, 0.64, 0.86]}, "seebeck_mass_in_electron_masses": {"300 K": [0.33, 0.4, 0.83, 1.9], "600 K": [0.7, 0.75, 1.1, 1.8], "900 K": [1.1, 1.1, 1.3, 1.7]}, "highest_power_factor_over_relaxation_time_1e10_W_per_m_K2_s": {"300 K": 13, "600 K": 37, "900 K": 57}, "doping_at_that_power_factor_per_cm3": {"300 K": 1e+21, "600 K": 8e+20, "900 K": 8e+20}, "seebeck_coefficient_at_that_power_factor_microvolt_per_K": {"300 K": 55, "600 K": 108, "900 K": 144}, "with_a_coefficient_of_at_least_100_microvolt_per_K": {"highest_power_factor_over_relaxation_time_1e10_W_per_m_K2_s": {"300 K": 7.6}, "doping_at_that_power_factor_per_cm3": {"300 K": 1e+20}, "seebeck_coefficient_at_that_power_factor_microvolt_per_K": {"300 K": 100}}, "gap_of_these_bands_eV": 1.05}, "ground_state": {"method": "r²SCAN", "program": "dft", "energy_above_hull_meV_per_atom": 0, "magnetic_order": "none"}, "notes_on_the_results": {"notes": ["The bands have a gap of 1.05 eV, against a gap of 1.09 eV without spin–orbit coupling.", "Within 0.3 eV of their top, the valence bands have maxima at Γ (one valley) and at Γ (one valley, 0.23 eV lower).", "The undoped values hang on the gap, and the coefficient above all on the assumption that electrons and holes have the same relaxation time. At 600 and 900 K they hold only for a perfect crystal, since a real one's defects can outnumber so few carriers. At 600 K the coefficient can be tens of μV/K off, since the sums count no state over 18 kT from the Fermi level. At 300 K the gap is too wide for the sums to give them.", "The highest power factor is sought among the dopings of 10¹⁷ to 10²¹ per cm³ that give the coefficient the carriers' own sign, and leave the Fermi level within 0.5 eV of the gap. At 300 K it is still rising at one of those limits. At 300 K its coefficient is under 100 μV/K in size, so the carriers' own conduction of heat would leave a poor thermoelectric.", "The remaining notes are on the crystal's structure and ground state.", "At its size, the gap in r²SCAN is typically 20 to 40% too narrow, by our tests, and can be under half the real one."]}, "run_times": {"this_property": ["r²SCAN+SOC single point with band energies, 4 runs (8 atoms, 75 k-points): from 19 s (bands at 25 k-points) to 36 s (bands at 87 k-points) on 16 vCPUs, summing to 2.0 min.", "BoltzTraP2, band interpolation and Boltzmann transport (8 atoms, 16 bands, 196 irreducible k-points): 13 s on 4 vCPUs (AMD EPYC).", "BoltzTraP2, band interpolation and search for valleys (8 atoms, 16 bands, 196 irreducible k-points): 10 s on 4 vCPUs (AMD EPYC).", "Together these used 34 vCPU-minutes."]}}